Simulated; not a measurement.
{"formula": "Sb5O7I", "space_group": "P2_1/c", "property": "relaxed structure and ground state", "method": {"name": "HSEsol", "program": "dft", "in_general": "The crystal is relaxed with density functional theory in a plane-wave PAW code, using HSEsol, a hybrid of PBEsol with a quarter of exact exchange at short range, with spin. DFT starts from a learned potential's guess (PET-MAD or PET-OMat) where that lies near the starting structure, and from the starting structure too where the guess goes far. A few collinear magnetic orders are tried wherever a moment survives, and the relaxation keeps the starting symmetry unless such an order lowers it. All this is at 0 K, for perfectly ordered crystals, without zero-point energy, spin–orbit coupling, a Hubbard U or long-range dispersion forces. Here r²SCAN relaxes each crystal first and searches its magnetic orders. HSEsol then relaxes it again on a coarser k-mesh, and its energy is corrected to the usual mesh by the change that r²SCAN shows between the two. In HSE06, where we tested it, that leaves an error of about 2 meV per atom in an insulator, and up to 20 in a metal. Where both functionals give a crystal no moments and a gap of over 0.15 eV, and r²SCAN shows that the coarser mesh displaces its structure, that is corrected in the same way.", "caveats": ["Spin–orbit coupling, which is left out, may narrow this gap. In our tests on 207 iodides, pooled over methods from PBE and r²SCAN to hybrids and G₀W₀, it took 0.2 eV off the gap in the median, and up to 0.5.", "HSEsol keeps HSE06's screening length, which HSE06's authors chose partly by its agreement with 13 solids' measured band gaps, and this crystal may have been among them."]}, "values": {"volume_Å3_per_atom": 18.9, "density_g_per_cm3": 5.73, "formation_energy_eV_per_atom": -1.232, "band_gap_eV": 3.55, "least_direct_gap_eV": 3.55, "magnetic_order": "none"}, "structure": {"cell": {"a": 6.763, "b": 12.719, "c": 13.414, "beta": 121.61}, "sites": [["Sb", "4e", 0.0521, 0.2352, 0.1025], ["Sb", "4e", 0.3316, 0.2404, 0.4381], ["Sb", "4e", 0.3205, 0.5549, 0.0765], ["Sb", "4e", 0.3261, 0.5503, 0.566], ["Sb", "4e", 0.3374, 0.7438, 0.252], ["O", "4e", 0.0113, 0.6096, 0.4926], ["O", "4e", 0.1006, 0.6751, 0.0378], ["O", "4e", 0.3438, 0.2479, 0.5916], ["O", "4e", 0.3918, 0.6707, 0.4917], ["O", "4e", 0.442, 0.6317, 0.7091], ["O", "4e", 0.4744, 0.6165, 0.0009], ["O", "4e", 0.4838, 0.1427, 0.2823], ["I", "4e", 0.0442, 0.0042, 0.7404]], "relaxed_in": "HSEsol", "starting_structure": "a measured one from the Crystallography Open Database", "before_relaxation": {"space_group": "P2_1/c", "cell": {"a": 6.772, "b": 12.726, "c": 13.392, "beta": 120.1}, "sites": [["Sb", "4e", 0.0404, 0.2379, 0.0939], ["Sb", "4e", 0.3243, 0.2419, 0.4316], ["Sb", "4e", 0.3278, 0.5523, 0.0819], ["Sb", "4e", 0.3326, 0.5504, 0.5758], ["Sb", "4e", 0.3494, 0.7447, 0.2619], ["O", "4e", 0.0258, 0.6164, 0.5074], ["O", "4e", 0.0916, 0.6661, 0.0389], ["O", "4e", 0.3351, 0.2486, 0.5853], ["O", "4e", 0.4076, 0.6659, 0.4989], ["O", "4e", 0.4617, 0.6346, 0.7175], ["O", "4e", 0.4736, 0.62, 0.0048], ["O", "4e", 0.4847, 0.141, 0.2787], ["I", "4e", 0.0305, 0.0048, 0.746]]}}, "measured": ["Measured at an unlisted temperature: a = 6.772 Å, b = 12.726 Å, c = 13.392 Å and β = 120.10° (Krämer, Acta Crystallographica B 31, 234, 1975; COD 2106366). The relaxed volume is 1.6% smaller. In the measured cell, the relaxed fractional coordinates put every atom within 0.20 Å of its measured place."], "notes_on_the_results": {"notes": ["Relaxed Sb₅O₇I: space group P2_1/c, 52 atoms in the primitive cell, 18.90 Å³ per atom, 5.73 g/cm³", "Neighbours: Sb1 and Sb5 have 4 O (3 at 1.94 to 2.08 and 1 at 2.60 to 2.70 Å) [SbO₃ trigonal pyramid; more O from 2.89 Å]. Sb2 and Sb4 have 3 O at 1.94 to 2.02 Å [SbO₃ trigonal pyramid]. Sb3 has 3 O (1 at 1.96, 1 at 1.99 and 1 at 2.00 Å), 3 Sb (1 at 3.32, 1 at 3.41 and 1 at 3.59 Å) and 2 I at 3.63 and 3.68 Å [3 more O at 3.04 to 3.78 Å]. O1, O5, O6 and O7 have 2 Sb at 1.94 to 1.99 Å (114 to 135° apart). O2 has 3 Sb (1 at 1.97, 1 at 2.00 and 1 at 2.60 Å, the nearest two 130° apart). O3 has 3 Sb (1 at 2.02, 1 at 2.06 and 1 at 2.08 Å). O4 has 3 Sb (1 at 1.95, 1 at 2.00 and 1 at 2.70 Å, the nearest two 128° apart). I has 4 O at 3.56 to 3.72 Å and 4 Sb (1 at 3.63, 1 at 3.68 and 2 at 3.69 Å).", "The strongest bonds, judged by their lengths, form layers, and the shortest contact between those is O–O at 2.81 Å.", "Formation energy: −1.232 eV per atom, from rhombohedral Sb (space group R-3m), O₂ molecules and solid I₂ (space group Cmce).", "Magnetism: no moments.", "r²SCAN had relaxed the crystal to 20.00 Å³ per atom.", "Band gap (HSEsol): 3.55 eV, direct, at Γ. The valence bands are as high at a point near k = (0, 0, 0.33), to within 0.01 eV. Spin–orbit coupling, which is left out, may narrow this gap. In our tests on 207 iodides, pooled over methods from PBE and r²SCAN to hybrids and G₀W₀, it took 0.2 eV off the gap in the median, and up to 0.5. On this structure r²SCAN's gap is 3.05 eV, and direct. Here k is in the reciprocal axes of the conventional cell."]}, "run_times": {"this_calculation": ["The learned potential PET-MAD, first guess at the structure, which DFT may not use (52 atoms): 21 s on 4 vCPUs (AMD EPYC).", "r²SCAN single point, 2 runs (52 atoms): 18 s (12 k-points, spin-polarised) and 55 s (54 k-points) on 16 vCPUs.", "r²SCAN single point (52 atoms, 4 k-points): 29 s on 4 vCPUs (Intel Xeon).", "r²SCAN relaxation, 2 runs (52 atoms): 29 s (12 k-points, 8 steps) and 37 s (54 k-points, 2 steps) on 16 vCPUs (AMD EPYC).", "HSEsol relaxation (52 atoms, 4 k-points, 10 steps): 30 min on 32 vCPUs (Intel Xeon).", "r²SCAN single point with band energies, 3 runs (52 atoms, 12 k-points): from 16 s (bands at 10 k-points) to 63 s (bands at 53 k-points) on 16 vCPUs, summing to 1.8 min.", "HSEsol single point with band energies (52 atoms, 6 k-points, bands at 3 k-points): 8.9 min on 32 vCPUs (Intel Xeon).", "Together these used 22 vCPU-hours."]}}